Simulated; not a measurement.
{"formula": "Ba5Ca4", "space_group": "I4/mmm", "property": "plasma frequency and Fermi velocity", "method": {"name": "r²SCAN", "program": "The DFT code and BoltzTraP2 26.3.1", "known_error": "In our tests on 28 metals, its plasma frequencies missed the measured ones by 13% in the median and were mostly too high, most of all in the magnets Fe and FeSn, at 1.7 and 2.6 times the measured."}, "notes": ["BoltzTraP2 interpolated the bands from 828 irreducible k-points. The sums over the Fermi surface are at 300 K, without spin–orbit coupling. The plasma frequency is Drude's, unscreened. All electrons are taken to have one mean free path λ, which isn't calculated. Correlations that make electrons heavier are left out.", "These are the figures of the magnetic order that is given, and can change much with that order."], "caution": "The crystal's structure or ground state is in some doubt; see the notes after the results.", "values": {"plasma_frequency_eV": 1.71, "rms_fermi_velocity_1e5_m_per_s": 2.62, "resistivity_times_mean_free_path_1e-16_ohm_m2": 47.8, "lowest_plasma_frequency_eV": 1.34, "highest_plasma_frequency_eV": 2.28, "resistivity_times_mean_free_path_along_best_axis_1e-16_ohm_m2": 27.6, "resistivity_times_mean_free_path_along_worst_axis_1e-16_ohm_m2": 75.4, "spin_polarisation_of_current_percent": 2}, "structure": {"cell": {"a": 14.035, "c": 5.05}, "sites": [["Ba", "2a", 0, 0, 0], ["Ba", "8h", 0.3313, 0.3313, 0], ["Ca", "8i", 0.3489, 0, 0]], "relaxed_in": "r²SCAN", "starting_structure": "a calculated one from the Alexandria database"}, "ground_state": {"method": "r²SCAN", "program": "dft", "energy_above_hull_meV_per_atom": 26, "magnetic_order": "ferromagnetic"}, "notes_on_the_results": {"notes": ["The plasma frequency is 1.34 eV in the ab plane and 2.28 along c, with a root mean square of 1.71.", "The resistivity times λ is 75.4 × 10⁻¹⁶ Ω m² in the ab plane and 27.6 along c, with a harmonic mean of 47.8.", "The mean plasma frequency is 1.22 eV for the majority spin and 1.20 eV for the minority spin, which add in squares. In these sums the two spins have 0.43 and 0.47 states per eV and atom, with root-mean-square velocities of 2.70 and 2.55 × 10⁵ m/s. With one relaxation time, the current's spin polarisation is 2%, in favour of the majority spin.", "The remaining notes are on the crystal's structure and ground state.", "Another structure of this formula, one from Alexandria in space group I4/mmm too but with its atoms arranged differently, lies 6 meV per atom below the crystal.", "DFT often gives a metal weak moments that the real one lacks, so this one's may not be real."]}, "run_times": {"this_property": ["r²SCAN single point with band energies, 14 runs (9 atoms, 180 k-points, spin-polarised): from 30 s (bands at 26 k-points) to 2.6 min (bands at 828 k-points) on 16 vCPUs, summing to 15 min.", "BoltzTraP2, band interpolation and Boltzmann transport, 5 runs (9 atoms, 18 bands): from 3 s (26 irreducible k-points) to 11 s (828 irreducible k-points) on 4 vCPUs (AMD EPYC), summing to 26 s.", "Together these used 3.9 vCPU-hours."]}}